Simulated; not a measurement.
{"formula": "Mn3SnN", "space_group": "Pm-3m", "property": "electric field gradients and quadrupole couplings", "method": {"name": "r²SCAN", "program": "dft", "known_error": "In our tests on 74 crystals, none a known magnet or with a U, 83 quadrupole couplings lay typically 10% from the measured ones, but small ones can be far off, and in four salts with nearly degenerate d orbitals Fe's Mössbauer splittings were mostly 1.6 to 3 times too large."}, "notes": ["The gradients are for atoms at rest. Vzz is the tensor's principal value of largest size. A coupling is the size of eQVzz/h, for the isotope's tabulated quadrupole moment Q (Stone, IAEA, INDC(NDS)-0833, 2021).", "Spin–orbit coupling is left out, which can move the gradients at and beside Sn. In our tests it moved some heavy elements' by next to nothing, and Bi's in Bi₂Se₃ by over half.", "The gradients are those of the magnetic state, whose order, uneven filling of the orbitals or slight distortion can give a site a gradient or an asymmetry that the structure's symmetry forbids. Where it makes a site's atoms differ, the largest is given. An NQR line leaves out the hyperfine field of that order, which would split it.", "The remaining notes are on the crystal's structure and ground state.", "A non-collinear magnetic order, of which none was calculated, may be lower.", "r²SCAN can give a metal moments that are too large, or that the real one lacks, and can choose the wrong order.", "r²SCAN's large moments on Mn made several metals' volumes over 5% too large in our tests."], "caution": "Some of these results are doubtful; see the notes after them.", "values": {"sites": {"Mn": {"Vzz_1e21_V_per_m2": -6.5, "asymmetry": 0.28, "Vzz_axis": "towards a neighbouring N", "isotope": "55Mn", "quadrupole_coupling_size_MHz": 51.9, "highest_NQR_line_MHz": 15.3}, "Sn": {"Vzz_1e21_V_per_m2": 4.63, "asymmetry": 0.0}, "N": {"Vzz_1e21_V_per_m2": 0.84, "asymmetry": 0.0, "isotope": "14N", "quadrupole_coupling_size_MHz": 0.417, "highest_NQR_line_MHz": 0.312}}}, "structure": {"cell": {"a": 4.087}, "sites": [["Mn", "3c", 0, 0.5, 0.5], ["Sn", "1a", 0, 0, 0], ["N", "1b", 0.5, 0.5, 0.5]], "relaxed_in": "r²SCAN", "starting_structure": "a measured one from the Crystallography Open Database"}, "ground_state": {"method": "r²SCAN", "program": "dft", "energy_above_hull_meV_per_atom": 0, "magnetic_order": "antiferromagnetic", "kind_of_order_is_decided_in_this_method": false}, "notes_on_the_results": {"notes": ["By Löwdin's projections, Mn's d orbitals hold 5.66 electrons, and dxy + dx²−y² − (dxz + dyz)/2 − dz² is +0.11, with z along the axis of Vzz. These counts move charge from anions to cations, so they compare only between sites with like neighbours, and to about 0.03 electron. A positive imbalance makes Vzz more positive, but uneven p orbitals, which aren't counted, often outweigh it.", "At Sn and N, a coarser mesh of k-points may change the gradient by up to a quarter, or by 0.04 × 10²¹ V/m² where it is small.", "The remaining notes are on the crystal's structure and ground state.", "The magnetic order is undecided, since the lowest states are too close to rank with confidence.", "In its magnetic order, a distortion strains the crystal by up to 2.7%, which is averaged out in the structure that is given."]}, "run_times": {"this_property": ["r²SCAN single point with electric field gradients, 2 runs (10 atoms, spin-polarised): 27 s (11×11×11 k-mesh) and 83 s (15×15×15 k-mesh) on 16 vCPUs.", "r²SCAN single point (10 atoms, 9×9×9 k-mesh, spin-polarised): 12 s on 16 vCPUs (AMD EPYC).", "Together these used 33 vCPU-minutes."]}}